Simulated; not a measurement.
{"material": "amorphous Sr₀.₈Hf₀.₂O₁.₂ on InGaP₂", "family": "amorphous insulators on silicon, germanium and other cubic channels", "design": {"channel": "InGaP2", "host": "Sr", "guest": "Hf", "share": 0.2, "nitrogen": 0}, "what": "band alignment of amorphous Sr₀.₈Hf₀.₂O₁.₂ and InGaP₂(001), as the mean of 10 stacks", "method": "A stack is periodic, with two abrupt interfaces on InGaP₂(001), and has no native oxide, interlayer or hydrogen. No fixed charge is added. Both of the channel's faces end in Ga and In. The insulator has just enough extra anions to take the electrons of the faces' cut bonds. The channel is an unstrained, ordered cell of eight atoms, and not a random alloy. The insulator was melted and quenched between the faces by the learned potential PET-MAD, with every mass set to 25 u, under restraints that keep the channel whole, its back bonds free of anions, the anions apart and the film unpolarised. Then r²SCAN relaxed it for up to about eight steps at one k-point, with the channel's inner planes held, and lined up the two sides by the potentials at their atoms. The insulator's edges are medians over 4 cells of the glass alone, which PET-MAD quenched and r²SCAN relaxed. They are from PBE0 with 1/ε∞ of exact exchange, in one snapshot of PET-MAD's zero-point and 300 K vibrations. The channel's edges are HSE06's at r²SCAN's lattice, with the valence edge raised as spin–orbit coupling raises r²SCAN's. The code is our DFT code, but for the channel's lattice and spin–orbit shift and the glass's ε∞, which are VASP's. VASP is version 6.6.1, in our patched build r9 for the channel, and our patched build r10 for the permittivity. Stacks and cells of the glass are tested by their structures, with limits of our own, and those that fail are left out of the means. A stack fails if no chain of bonds leads through its insulator, if it holds a molecule of N₂, or if it partly crystallised. A cell of the glass fails for either of the last two reasons, and also counts as partly crystallised if neighbouring cations' bond-order vectors q₆ overlap by over 0.5 on average. One with a bond between two anions is also run in r²SCAN on 2×2×2 k-points, and fails unless it has a gap of at least 0.5 eV there. Any that fail several tests are counted under only one. The method's own check against measurements was made without these tests. PET-MAD gives forces in two ways, as the gradient of its energy and by a quicker direct prediction, which needn't agree with it. The glass alone was quenched with the gradient. The stacks, and the glasses in the method's own check against measurements, were quenched with the direct forces. On average, the middles of the stacks' films are 94% as dense as the glass. The optical permittivity is from r²SCAN in VASP.", "check_against_measurements": {"summary": "This method failed its check, against internal photoemission from one group on 12 channels and photoemission from seven groups on silicon. Between channels, a change in the insulator's conduction edge over the channel's valence edge was 0.68 eV off (root mean square), where 0.5 was allowed and predicting no change gives 0.70. A change of insulator was 0.69 eV off for electrons, against 0.64, and 0.87 for holes, against 0.92. Without silica, both were about twice as far off as predicting no change. Against internal photoemission, the conduction edges of insulators other than silica lay 0.5 eV too low on silicon, on average, and 0.5 eV too high on germanium. Barriers for holes were 0.7 eV too high on average, and Al₂O₃'s and HfO₂'s on silicon 0.9 to 2.3 eV too high. Nine of the alloy channels weren't compared, SiGe among them. The channel's gap, which the barrier for electrons subtracts, is unchecked, as are the density, the permittivity and the bonds.", "properties": {}}, "caveats": ["The potential feels no long-range field, and it sets where the ions near the interface end up, and so the interface's dipole. Melting eight pairs again in r²SCAN moved their mean barriers by up to 0.7 eV, and the standard errors leave that out.", "A stack has a gap if r²SCAN gives it over 0.3 eV at its one k-point. The others are averaged in, and the mean is unsound if they are the majority.", "By our own rule, a cell is partly crystallised if its cations' strongest Bragg peak is over half a perfect crystal's. Glassy ones have 0.15 to 0.4 of it, and some lie between.", "The hybrid's gaps of these glasses can miss those of real films by about 2 eV either way. Silica's is 9.9 eV against a measured 8.9 (Afanas'ev and Stesmans, 2000)."], "percent_of_stacks_with_a_gap": 100.0, "channel_gap_ev": 1.741, "values": {"electron_barrier_ev": 1.348, "hole_barrier_ev": 1.767, "insulator_gap_ev": 4.857, "density_g_cm3": 5.081, "optical_permittivity": 3.273}, "standard_errors_of_sampling": {"electron_barrier_ev": 0.086, "hole_barrier_ev": 0.08, "insulator_gap_ev": 0.087, "density_g_cm3": 0.069, "optical_permittivity": 0.033}, "standard_deviation_between_stacks_ev": 0.201, "with_the_glass_edges_from": {"r2scan": {"electron_barrier_ev": 0.702, "hole_barrier_ev": 0.468}, "hse06": {"electron_barrier_ev": 0.945, "hole_barrier_ev": 1.159}, "dielectric_dependent_pbe0_at_rest": {"electron_barrier_ev": 1.425, "hole_barrier_ev": 1.883}}, "tests_of_the_structures": {"stacks": {"calculated": 10, "passed": 10}, "cells_of_the_glass": {"calculated": 6, "passed": 4, "partly_crystallised": 2}}, "definitions": "The barrier for holes is the channel's valence edge less the insulator's, and that for electrons is the insulator's conduction edge less the channel's. By our own rule, the glass's valence edge passes over one filled level for every 20 anions, which in oxides usually puts it 0.2 to 0.7 eV under the highest, and with nitrogen can put it further. Its conduction edge passes over up to as many empty levels that are spread over fewer than ten atoms.", "run_times": ["r²SCAN and HSE06 on the channel's crystal in our DFT code (8 atoms): 85 s on 16 vCPUs (Intel Xeon).", "melt and quench of the insulator on the channel with PET-MAD, 10 runs (232 atoms): 530 to 2,420 s each on 16 vCPUs (AMD EPYC, Intel Xeon).", "r²SCAN relaxation of the stack in our DFT code, 10 runs (232 atoms): 257 to 887 s each on 16 vCPUs (AMD EPYC, Intel Xeon).", "melt, quench and vibrations of the glass with PET-MAD, on its energy's gradient, 6 runs (99 atoms): 3,194 to 3,495 s each on 4 vCPUs (AMD EPYC).", "r²SCAN relaxation of the glass in our DFT code, 6 runs (99 atoms): 120 to 532 s each on 16 vCPUs (AMD EPYC).", "levels of the glass in our DFT code, once with HSE06 and twice with dielectric-dependent PBE0, 6 runs (99 atoms): 328 to 472 s each on 16 vCPUs (AMD EPYC)."]}